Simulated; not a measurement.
{"formula": "Ba4Ga4SnSe12", "space_group": "P-42_1c", "property": "relaxed structure and ground state", "method": {"name": "PBEsol", "program": "dft", "in_general": "The crystal is relaxed with density functional theory in a plane-wave PAW code, using PBEsol, a GGA functional, with spin. DFT starts from a learned potential's guess (PET-MAD or PET-OMat) where that lies near the starting structure, and from the starting structure too where the guess goes far. A few collinear magnetic orders are tried wherever a moment survives, and the relaxation keeps the starting symmetry unless such an order lowers it. All this is at 0 K, for perfectly ordered crystals, without zero-point energy, spin–orbit coupling, a Hubbard U or long-range dispersion forces."}, "values": {"volume_Å3_per_atom": 28.31, "density_g_per_cm3": 5.29, "formation_energy_eV_per_atom": -1.178, "band_gap_eV": 1.37, "least_direct_gap_eV": 1.37, "magnetic_order": "none"}, "structure": {"cell": {"a": 13.621, "c": 6.409}, "sites": [["Ba", "8e", 0.0195, 0.3072, 0.4544], ["Ga", "8e", 0.1425, 0.7558, 0.9493], ["Sn", "2a", 0, 0, 0], ["Se", "8e", 0.0129, 0.6403, 0.9567], ["Se", "8e", 0.0921, 0.894, 0.7358], ["Se", "8e", 0.1937, 0.7949, 0.3005]], "relaxed_in": "PBEsol", "starting_structure": "a measured one from the Crystallography Open Database", "before_relaxation": {"space_group": "P-42_1c", "cell": {"a": 13.607, "c": 6.509}, "sites": [["Ba", "8e", 0.0213, 0.3015, 0.4539], ["Ga", "8e", 0.1412, 0.7594, 0.9468], ["Sn", "2a", 0, 0, 0], ["Se", "8e", 0.0125, 0.6402, 0.9571], ["Se", "8e", 0.0877, 0.899, 0.7508], ["Se", "8e", 0.1962, 0.793, 0.2931]]}}, "measured": ["Measured at 153 K: a = 13.607 Å and c = 6.509 Å (Yin et al., Dalton Transactions, 2014; COD 7033349). The relaxed volume is 1.3% smaller. In the measured cell, the relaxed fractional coordinates put every atom within 0.14 Å of its measured place. One Sn atom's 4 nearest Se in the measured crystal lie at a mean of 2.44 Å, and in the relaxed one the same atoms lie at a mean of 2.55 Å. Either the calculation or the measurement may be at fault, since published coordinates are often much less sure than the cell."], "notes_on_the_results": {"notes": ["Relaxed Ba₄Ga₄SnSe₁₂: space group P-42_1c, 42 atoms in the primitive cell, 28.31 Å³ per atom, 5.29 g/cm³", "Neighbours: Ba has 8 Se at 3.25 to 3.62 Å [1 more Se at 4.24 Å]. Ga has 4 Se at 2.37 to 2.44 Å [GaSe₄ tetrahedron, angles 101 to 116°]. Sn has 4 Se at 2.56 Å [SnSe₄ tetrahedron, angles 97 to 116°]. Se1 has 1 Ga at 2.37 Å and 4 Ba at 3.25 to 3.33 Å. Se2 has 1 Ga at 2.43 Å, 1 Sn at 2.56 Å (Ga–Se–Sn 102°) and 2 Ba at 3.39 and 3.62 Å. Se3 has 2 Ga at 2.42 and 2.44 Å (106° apart) and 2 Ba at 3.35 and 3.37 Å. The shortest Ba–Ga distance is 3.81 Å, Ga–Sn 3.86 Å and Ga–Ga 3.88 Å.", "Formation energy: −1.178 eV per atom, from bcc Ba (space group Im-3m), α-Ga (space group Cmce), white Sn (space group I4_1/amd; PBEsol puts this form 26 meV per atom lower than grey Sn) and trigonal Se (space group P3_121).", "Magnetism: no moments survive from a start with parallel spins.", "Band gap (PBEsol): 1.37 eV, direct, at Γ."]}, "run_times": {"this_calculation": ["The learned potential PET-MAD, first guess at the structure, which DFT may not use (42 atoms): 18 s on 4 vCPUs (AMD EPYC).", "PBEsol single point, 2 runs (42 atoms): 73 s (32 k-points) and 95 s (8 k-points, spin-polarised) on 4 vCPUs (AMD EPYC).", "PBEsol relaxation (42 atoms, 8 k-points, 7 steps): 24 s on 16 vCPUs (AMD EPYC).", "PBEsol single point with band energies, 2 runs (42 atoms, 8 k-points): 23 s (bands at 14 k-points) and 55 s (bands at 46 k-points) on 16 vCPUs (AMD EPYC).", "Together these used 40 vCPU-minutes."]}}